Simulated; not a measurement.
{"formula": "Sc3GaS6", "space_group": "Cmc2_1", "property": "effective masses", "method": {"name": "r²SCAN without spin–orbit coupling or phonons, as the bare bands' conductivity masses, averaged over each edge's carriers at 300 K", "program": "The DFT code and BoltzTraP2 26.3.1", "known_error": "In our tests against HSE06 with spin–orbit coupling, r²SCAN's mean masses were 8% off for the electrons of 12 semiconductors and 13% off for the holes of nine, which were mostly too light."}, "notes": ["A carrier's mass is the harmonic mean over directions.", "The distance to the next band is the least at one k-point, among the states within 0.1 eV of the edge.", "Coordinates of k are in the reciprocal axes of the conventional cell.", "The remaining notes are on the crystal's structure and ground state.", "The gap in r²SCAN is typically 20 to 30% too narrow, by our tests."], "values": {"electron_mass_mₑ": 1.1, "electron_masses_by_direction_mₑ": {"along a": 0.81, "along b": 1.4, "along c": 1.4}, "electron_density_of_states_mass_mₑ": 2.6, "effective_density_of_conduction_states_at_300_K_per_cm3": 1.1e+20, "conduction_bottom_at": "zone-boundary point k = (0, 1, 0)", "distance_to_the_next_conduction_band_eV": 0.0, "hole_mass_mₑ": 0.72, "hole_masses_by_direction_mₑ": {"along a": 0.3, "along c": 1.4, "along b": 6.0}, "hole_density_of_states_mass_mₑ": 1.3, "effective_density_of_valence_states_at_300_K_per_cm3": 3.7e+19, "valence_top_at": "zone-boundary point k = (0, 1, 0)", "distance_to_the_next_valence_band_eV": 0.18}, "structure": {"cell": {"a": 10.172, "b": 12.707, "c": 6.168}, "sites": [["Sc", "4a", 0, 0.0947, 0], ["Sc", "8b", 0.185, 0.4024, 0.0979], ["Ga", "4a", 0, 0.2957, 0.6268], ["S", "4a", 0, 0.2833, 0.2634], ["S", "4a", 0, 0.4599, 0.7831], ["S", "8b", 0.1636, 0.0345, 0.2971], ["S", "8b", 0.1691, 0.2259, 0.819]], "relaxed_in": "r²SCAN", "starting_structure": "a calculated one from the Alexandria database"}, "ground_state": {"method": "r²SCAN", "program": "dft", "energy_above_hull_meV_per_atom": 75, "magnetic_order": "none"}, "run_times": {"this_property": ["r²SCAN single point with band energies, 6 runs (20 atoms, 24 k-points): from 10 s (bands at 33 k-points) to 77 s (bands at 320 k-points) on 16 vCPUs (AMD EPYC), summing to 4.5 min.", "BoltzTraP2, band interpolation and Boltzmann transport (20 atoms, 8 bands, 568 irreducible k-points): 18 s on 4 vCPUs (Intel Xeon).", "Together these used 72 vCPU-minutes."]}}